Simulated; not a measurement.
{"formula": "Ti3S4", "space_group": "P6_3/m", "property": "electric field gradients and quadrupole couplings", "method": {"name": "r²SCAN", "program": "dft", "known_error": "In our tests on 74 crystals, 83 quadrupole couplings of various elements lay typically 10% from the measured ones, and within 25% four times in five, though small ones can be far off."}, "notes": ["The gradients are for atoms at rest. Vzz is the tensor's principal value of largest size. A coupling is the size of eQVzz/h, for the isotope's tabulated quadrupole moment Q (Stone, IAEA, INDC(NDS)-0833, 2021). A site's number counts its element's sites in the structure's order."], "caution": "Some of these results are doubtful; see the notes after them.", "values": {"sites": {"Ti": {"Vzz_1e21_V_per_m2": 2.56, "asymmetry": 0.81, "Vzz_axis": "along c", "isotope": "49Ti", "quadrupole_coupling_size_MHz": 15.3, "highest_NQR_line_MHz": 3.05}, "S1": {"Vzz_1e21_V_per_m2": 2.7, "asymmetry": 0.0, "isotope": "33S", "quadrupole_coupling_size_MHz": 4.54, "highest_NQR_line_MHz": 2.27}, "S2": {"Vzz_1e21_V_per_m2": 2.08, "asymmetry": 0.82, "isotope": "33S", "quadrupole_coupling_size_MHz": 3.49, "highest_NQR_line_MHz": 1.93}}}, "structure": {"cell": {"a": 9.475, "c": 3.412}, "sites": [["Ti", "6h", 0.4867, 0.1337, 0.25], ["S", "2c", "1/3", "2/3", 0.25], ["S", "6h", 0.3578, 0.3091, 0.25]], "relaxed_in": "r²SCAN", "starting_structure": "a guess, made by putting other elements into another crystal's structure, and relaxing or resizing it with learned potentials"}, "ground_state": {"method": "r²SCAN", "program": "dft", "energy_above_hull_meV_per_atom": 0, "magnetic_order": "none"}, "notes_on_the_results": {"notes": ["At S1 and S2, a coarser mesh of k-points may change the gradient by up to a quarter, or by 0.04 × 10²¹ V/m² where it is small.", "Where the asymmetry is near 1, Vzz's sign and axis say little.", "The remaining notes are on the crystal's structure and ground state.", "Only estimates put some other structures of this formula higher, so one may still be lower. They rest partly on a stored DFT result in the DFT code's r²SCAN+rVV10, shifted by a fit to the scale of the DFT code's r²SCAN, and partly on a structure that a learned potential relaxed, and DFT didn't."]}, "run_times": {"this_property": ["r²SCAN single point with electric field gradients, 2 runs (14 atoms): 6 s (405 k-points) and 11 s (931 k-points) on 16 vCPUs (AMD EPYC)."]}}